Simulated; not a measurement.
{"formula": "GdCuAl", "space_group": "P-62m", "property": "orbital make-up of the electronic states", "method": {"name": "r²SCAN, with Löwdin's projections of the states", "program": "our DFT code", "known_error": "In our tests on 61 crystals, our DFT code and VASP agreed within 0.05 eV on a centre and 1 point on a share nine times in ten, but another choice of orbitals often changes a share by 10 to 60% of itself, and typically moves a centre by 0.1 eV, or by 0.3 for an early metal's d and 0.7 for a metal's p."}, "notes": ["Our DFT code projects the states on free atoms' orbitals, made orthogonal by Löwdin's method, and our own script averages over energy, so counts and shares are approximate.", "A shell's centre is the mean energy of the middle 80% of its filled states, over all its element's atoms, and its marks are the means around their 10% and 90% points. Its count includes its share of the bonds, so a formally empty shell has one too.", "r²SCAN puts Gd's filled 4f states about 3 eV too high, and its empty ones too low.", "Energies are from the Fermi level, and states are counted down to −12 eV, or −17 for Gd 5d and Al 3p. A shell may have gaps between its marks, so its centre is a mean and needn't be a level. Weight in a distant band can pull a mark far out, and the centre too.", "Densities of states are of both spins, and are converged to about 5%, except beside narrow peaks and in dips. Those at the Fermi level are averaged over about 0.1 eV, so beside a steep edge they take in its tail.", "The rest of the states lies in shells that aren't named, such as most elements' outer s, or in no orbital, as between the atoms. Most metals' empty p shells aren't projected on, so their neighbours' counts and shares take in part of that weight.", "The d shell of Gd is wide enough to take in part of the neighbours' states, so its weight in the filled states and at the Fermi level can be too high.", "These states are calculated without spin–orbit coupling, which would split Gd 4f.", "The remaining notes are on the crystal's structure and ground state.", "r²SCAN can choose the wrong magnetic order in a metal."], "caution": "The crystal's structure or ground state is in some doubt; see the notes after the results.", "values": {"filled_shells": {"Gd 5d": {"electrons_per_atom": 2.3, "centre_eV": -2.14, "lower_mark_eV": -5.0, "upper_mark_eV": -0.3}, "Gd 4f": {"electrons_per_atom": 7.0, "centre_eV": -5.14, "lower_mark_eV": -5.2, "upper_mark_eV": -5.1}, "Cu 3d": {"electrons_per_atom": 9.7, "centre_eV": -3.4, "lower_mark_eV": -3.9, "upper_mark_eV": -2.8}, "Al 3p": {"electrons_per_atom": 2.4, "centre_eV": -2.5, "lower_mark_eV": -5.8, "upper_mark_eV": -0.5}}, "states_at_the_fermi_level_per_eV_per_atom": 0.51, "mean_states_per_eV_per_atom_in_ranges_from_the_fermi_level": {"−1.5 to 0 eV": 0.6, "−0.3 to 0 eV": 0.57, "0 to 0.3 eV": 0.38, "0 to 1.5 eV": 0.52}, "shares_at_the_fermi_level_percent": {"Gd 5d": 53, "Al 3p": 24, "Cu 3d": 7, "Gd 4f": 2, "the rest": 14}, "states_at_the_fermi_level_per_eV_per_atom_of_its_element": {"Gd 5d": 0.81, "Gd 4f": 0.036, "Cu 3d": 0.1, "Al 3p": 0.37}}, "structure": {"cell": {"a": 6.957, "c": 4.143}, "sites": [["Gd", "3f", 0.4156, 0, 0], ["Cu", "1a", 0, 0, 0], ["Cu", "2d", "1/3", "2/3", 0.5], ["Al", "3g", 0.766, 0, 0.5]], "relaxed_in": "r²SCAN", "starting_structure": "a calculated one from the Materials Project"}, "ground_state": {"method": "r²SCAN", "program": "our DFT code", "energy_above_hull_meV_per_atom": 0, "magnetic_order": "ferromagnetic"}, "notes_on_the_results": {"notes": ["Within 1.5 eV of the Fermi level the density of states, per eV and atom and averaged over about 0.1 eV, is highest (0.77) at +1.10 eV. Within 1.5 eV of the Fermi level it is lowest (0.34) at +0.30 eV.", "The remaining notes are on the crystal's structure and ground state.", "Learned potentials relaxed some other structures of this formula and put them higher, and DFT didn't calculate them, so one may still be lower."]}, "run_times": {"this_property": ["Our DFT code, r²SCAN single point with density of states (9 atoms, 324 k-points, 1,936-point k-mesh for the density of states, spin-polarised): 55 s on 16 vCPUs (AMD EPYC)."]}}